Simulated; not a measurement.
{"formula": "K3MnBrF6", "space_group": "P4/mbm", "property": "relaxed structure and formation energy", "method": {"name": "r²SCAN+U (U = 1.7 eV on Mn)", "program": "dft", "known_error": "On oxides and halides with a U in our tests, it missed measured formation enthalpies by 0.03 eV per atom and volumes by 1% on average. Its competing phases and elements may have used any of our builds. Put on one zero, their energies agreed within 0.13 meV per atom in nine of ten, but about one magnetic run in fifty ended in another state."}, "notes": ["The hull is built from a list of measured and predicted phases of these elements, in the same method. Most of those were relaxed by a learned potential and then loosely by DFT, which in a few left the potential's cell as it was.", "The energies of the metals with a U, and of O₂, F₂ and Cl₂, each have a shift that is fitted to measured formation enthalpies.", "In our tests on fluorides of Cr and Co, the method favoured the metal's higher valence by about 0.2 eV per metal atom, which bears on the energy above the hull.", "A label such as K1 counts that element's sites, in the structure's order.", "The formation energy is relative to bcc K, Mn's fitted energy, solid Br₂ and F₂'s fitted energy.", "Our list of phases has no other structure of this formula, so none was compared.", "In our tests on five chlorides and bromides, the gap in r²SCAN with a U was up to 1.5 eV too narrow. We have tested no fluoride, whose gap may be several eV too narrow.", "r²SCAN+U can choose the wrong magnetic order, or give one to a crystal that really has none."], "caution": "Some of these results are doubtful; see the notes after them.", "structure": {"cell": {"a": 8.252, "c": 6.041}, "sites": [["K", "2a", 0, 0, 0], ["K", "4h", 0.1588, 0.6588, 0.5], ["Mn", "2d", 0, 0.5, 0], ["Br", "2b", 0, 0, 0.5], ["F", "4g", 0.1554, 0.6554, 0], ["F", "8k", 0.3919, 0.8919, 0.2179]], "relaxed_in": "r²SCAN+U (U = 1.7 eV on Mn)", "before_relaxation": {"source": "a calculated one from the Open Quantum Materials Database", "space_group": "P4/mbm", "cell": {"a": 7.907, "c": 5.845}, "sites": [["K", "2a", 0, 0, 0], ["K", "4h", 0.1651, 0.6651, 0.5], ["Mn", "2d", 0, 0.5, 0], ["Br", "2b", 0, 0, 0.5], ["F", "4g", 0.1635, 0.6635, 0], ["F", "8k", 0.3855, 0.8855, 0.2254]]}}, "values": {"formation_energy_eV_per_atom": -2.715, "energy_above_hull_meV_per_atom": 49, "band_gap_eV": 2.6, "gap_is_direct": false, "least_direct_gap_eV": 2.7, "density_g_per_cm3": 2.96, "volume_Å3_per_atom": 18.7, "magnetic_order": "ferromagnetic", "kind_of_order_is_decided_in_this_method": false, "net_moment_μB_per_formula_unit": 3.0, "dimensions_of_bonding": 3, "is_polar": false, "nearest_neighbours_Å": {"Mn–F": 1.81, "K–F": 2.82, "K–Br": 3.02}, "neighbours": {"K1": "2 Br at 3.02 Å and 4 F at 3.12 Å [KBr₂F₄ octahedron, uneven bonds; 8 more F at 3.60 Å]", "K2": "8 F (4 at 2.82, 2 at 3.02 and 2 at 3.21 Å) and 2 Br at 3.11 Å", "Mn": "6 F (2 at 1.81 and 4 at 1.82 Å) [MnF₆ octahedron]", "Br": "6 K (2 at 3.02 and 4 at 3.11 Å)", "F1": "1 Mn at 1.81 Å and 4 K (2 at 3.02 and 2 at 3.12 Å)", "F2": "1 Mn at 1.82 Å and 3 K (2 at 2.82 and 1 at 3.21 Å)"}, "shortest_distances_of_other_pairs_Å": {"K–Mn": 3.54, "K–K": 3.71}, "lowest_mixture_of_other_formulas": [{"formula": "K2MnF6", "space_group": "P6_3mc", "share_of_atoms": 0.818, "formation_energy_eV_per_atom": -2.936, "structure_is_from": "the Materials Project"}, {"formula": "KBr", "space_group": "Fm-3m", "share_of_atoms": 0.182, "formation_energy_eV_per_atom": -1.988, "structure_is_from": "the Materials Project"}], "energy_above_that_mixture_meV_per_atom": 49}, "notes_on_the_results": {"notes": ["DFT reaches this structure both by itself and after a learned potential has taken the relaxation's first steps. No distortion of lower symmetry was looked for, except any that an order of spins or orbitals brings, so the crystal may be unstable against one.", "The lowest orders that were compared lie within 1 meV per magnetic atom of each other, so in this method the crystal would order only below about 10 K, if at all, unless other pairs of spins couple more strongly.", "The magnetic order is undecided, since the lowest states are too close to rank with confidence.", "The gap depends on the order: in r²SCAN+U and on the same k-points, another state, with opposed spins and no net moment, has a gap that is 0.07 eV wider.", "Occupations of the d shells' natural orbitals, out of 1 for each spin, with U = 1.7 eV on Mn: Mn, majority 0.99 × 3, 0.41, 0.40 and minority 0.30, 0.29, 0.13 × 3.", "The band gap runs from the top of the valence bands at Γ in the minority spin to the bottom of the conduction bands at A in the other. The least direct gap within one spin lies at A."]}, "run_times": {"relaxation_and_ground_state": ["The learned potential PET-OMat, first guess at the structure, which DFT may not use (22 atoms): 10 s on 4 vCPUs (AMD EPYC).", "r²SCAN+U single point, 6 runs (22 atoms, spin-polarised): from 15 s (24 k-points, light settings) to 22 s (24 k-points) on 4 vCPUs, summing to 1.8 min.", "r²SCAN+U single point, 7 runs (spin-polarised): from 12 s (22 atoms, 96 k-points) to 22 s (44 atoms, 16 k-points, light settings) on 16 vCPUs (Intel Xeon), summing to 1.9 min.", "r²SCAN+U relaxation, 2 runs (22 atoms, spin-polarised, 5 steps): 11 s (16 k-points) and 12 s (24 k-points) on 16 vCPUs (Intel Xeon).", "r²SCAN+U single point (22 atoms, 24 k-points, light settings): 17 s on 4 vCPUs (Intel Xeon).", "r²SCAN+U single point with band energies, 3 runs (22 atoms, 150 k-points, spin-polarised): from 24 s (bands at 30 k-points) to 32 s (bands at 59 k-points) on 16 vCPUs (Intel Xeon), summing to 81 s.", "Together these used 68 vCPU-minutes."]}}